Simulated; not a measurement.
{"material": "amorphous Si₆₉Mg₃₁ oxide", "nominal_atomic_percent": {"Mg": 11.52, "O": 62.83, "Si": 25.65}, "how_its_cells_were_made": "The learned potential PET-MAD-S 1.6 cooled 6 melts of about 101 atoms (starting temperature 3600 to 4200 K) at 79 to 93 K/ps, with its pressure corrected to DFT's, to 45% of their starting temperature, and then to 300 K in a few ps. VASP, in r²SCAN+rVV10 without spin, then relaxed each glass's atoms and volume at 0 K. Springs kept the hot anions from pairing. So fast a quench leaves more disorder than a real glass has, and the composition may really crystallise or unmix.", "cell": "Number 5 of 6. One cell's values scatter about the glass's.", "atoms_in_the_cell": {"Mg": 11, "O": 63, "Si": 26}, "structure": {"method": "A learned potential's quench, last relaxed in r²SCAN+rVV10 by our DFT code.", "cubic_cell_side_angstrom": 10.634, "positions_angstrom": {"Mg": [[10.34, 3.37, 2.56], [5.5, 2.28, 6.72], [0.22, 6.23, 6.67], [2.72, 0.66, 10.23], [6.02, 5.08, 5.0], [0.52, 7.17, 3.18], [2.09, 0.63, 2.91], [8.83, 8.92, 2.26], [2.71, 8.6, 4.62], [8.13, 0.86, 4.82], [6.19, 8.24, 5.26]], "O": [[5.56, 10.42, 0.38], [6.68, 1.99, 8.35], [10.37, 4.35, 5.84], [8.58, 2.37, 6.65], [8.0, 8.22, 8.25], [3.39, 9.99, 8.94], [10.39, 5.38, 2.72], [3.89, 3.11, 2.53], [10.03, 9.18, 9.24], [6.28, 1.98, 2.63], [4.27, 8.32, 1.35], [3.1, 8.61, 6.71], [1.77, 10.32, 4.6], [7.98, 6.15, 2.37], [1.42, 10.55, 7.16], [5.61, 6.07, 1.33], [1.53, 3.63, 3.74], [8.8, 2.31, 1.71], [4.07, 1.07, 3.89], [7.77, 9.26, 5.39], [3.94, 0.46, 6.52], [0.32, 1.32, 2.66], [6.89, 3.94, 1.07], [9.83, 8.31, 4.02], [9.33, 5.31, 0.23], [0.96, 2.0, 5.7], [8.59, 0.07, 3.05], [9.01, 2.82, 4.24], [7.12, 1.54, 0.06], [9.1, 0.97, 8.87], [4.81, 4.37, 10.13], [0.9, 0.73, 9.83], [0.83, 7.39, 8.29], [3.37, 6.87, 8.71], [6.02, 8.06, 10.0], [1.65, 6.78, 5.2], [4.13, 6.3, 6.18], [4.58, 1.68, 9.75], [2.15, 8.13, 2.79], [9.97, 7.59, 1.47], [6.32, 10.26, 8.62], [9.39, 6.21, 8.38], [2.62, 3.13, 9.93], [4.29, 3.38, 7.71], [9.93, 10.52, 5.61], [0.54, 3.37, 0.82], [7.08, 5.56, 9.65], [7.72, 4.76, 5.79], [6.76, 8.4, 1.88], [9.88, 8.02, 6.6], [6.06, 6.75, 3.97], [5.28, 3.31, 4.8], [5.58, 7.99, 7.39], [2.57, 10.29, 1.32], [8.78, 3.67, 8.88], [6.18, 0.87, 5.38], [1.98, 7.92, 0.1], [9.53, 10.53, 0.72], [1.45, 5.45, 9.81], [2.49, 4.94, 1.44], [4.65, 9.26, 4.67], [2.23, 4.41, 6.1], [3.47, 5.34, 3.9]], "Si": [[9.56, 0.87, 2.04], [5.61, 8.88, 0.72], [6.54, 6.82, 2.43], [9.33, 8.97, 5.37], [8.81, 3.64, 5.59], [1.09, 3.53, 5.34], [6.54, 8.67, 8.61], [2.96, 10.12, 7.45], [6.01, 0.84, 9.71], [6.09, 5.01, 0.19], [7.22, 2.41, 1.38], [10.14, 0.07, 9.79], [9.66, 7.93, 8.29], [4.76, 0.16, 5.11], [8.3, 2.23, 8.28], [2.69, 8.68, 1.36], [9.44, 6.09, 1.63], [8.65, 5.18, 9.42], [2.85, 5.71, 5.35], [1.69, 4.18, 0.17], [0.86, 0.37, 5.73], [4.11, 3.21, 9.26], [4.99, 2.4, 3.51], [2.82, 4.28, 2.84], [4.03, 7.45, 7.39], [1.88, 6.96, 9.45]]}}, "density": {"method": "The volume that VASP's r²SCAN+rVV10 gave after the learned potential's quench.", "known_error": "It was 4% from the measured density (root mean square) in 45 oxide glasses and dense films.", "g_per_cm3": 2.77}, "thermal_conductivity": {"method": "Calculated by the harmonic theory of Allen and Feldman, in r²SCAN+rVV10 without spin, by our plane-wave PAW DFT code. That relaxed the cell's atoms again at its volume, to 0.003 eV/Å, and found its force constants by perturbation theory, at 500 eV and Γ. They were interpolated to 4×4×4 wavevectors, with the long-ranged forces of the Born charges. A mode's diffusivity sums its couplings to the others by the heat flux, and we gave that sum's delta function a Gaussian's standard deviation of 1.5 meV, which is four spacings of the lower half of the modes. The modes have Bose–Einstein statistics, and the structure is frozen at every temperature. Anharmonicity, the long free paths of sound waves, any electrons' heat and a film's interfaces are left out.", "known_error": "It usually reads low, and it failed its check on films. For about 55 bulk oxide glasses at room temperature, it gave a median 0.8 of the measured value, and 0.65 to 1.1 for eight in ten. About a quarter of those were measured as diffusivities, which we multiplied by our own heat capacities. For 19 oxide and nitride films the median was 0.8 too, but that range was 0.5 to 1.6, and it predicted the changes between one laboratory's films no better than assuming none. In–Zn and In–Ga–Zn oxides read 0.45 to 0.75, and no oxide of Hf or Zr could be checked. Other temperatures are nearly unchecked, and the cold values can be much lower still, as Si₃N₄'s was at 100 K.", "at_300_k_w_per_m_k": 1.06, "along_x_y_and_z_at_300_k_w_per_m_k": [1.02, 1.16, 0.996], "by_temperature_w_per_m_k": {"100 K": 0.501, "150 K": 0.72, "200 K": 0.873, "250 K": 0.981, "300 K": 1.06, "400 K": 1.16, "500 K": 1.23, "600 K": 1.27}}, "dielectric_response": {"method": "Perturbation theory in r²SCAN+rVV10 by our DFT code, on a shifted 2×2×2 mesh, with the ions' part from the harmonic modes at Γ. One soft mode can dominate that part in a cell.", "known_error": "These weren't themselves checked against measurements. In 356 oxide cells both constants were a median 2% above those of a method in VASP, whose static constant erred by about 25% against measured oxides. That one was 1.6 to 1.8 times too high for five of nine films with much La or Zr, and only 0.4 to 0.6 of the four highest measured constants, those of Nb₂O₅, SrTa₂O₆, LaLuO₃ and a bismuth borate.", "electronic_dielectric_constant": 2.53, "static_dielectric_constant": 6.29, "mean_born_charges_e": {"Mg": 2.06, "O": -1.69, "Si": 3.22}}, "run_times": ["r²SCAN+rVV10 relaxation, perturbation theory with a field and Allen–Feldman sums in our DFT code (100 atoms): 416 s on 16 vCPUs (AMD EPYC)."]}